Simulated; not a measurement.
{"formula": "NaBa3PdO6", "space_group": "R-3c", "property": "band gap", "method": {"name": "HSE06, without phonons or spin–orbit coupling", "program": "The DFT code, with its own PAW data", "known_error": "We have no test on such magnets, and in our tests on 44 magnetic insulators of 3d metals HSE06 missed the measured gap by 0.7 eV on average."}, "notes": ["The remaining notes are on the crystal's structure and ground state.", "Without a U, r²SCAN can turn an insulating oxide or halide with moments into a metal.", "r²SCAN can give a metal moments that are too large, or that the real one lacks, and can choose the wrong order."], "caution": "Some of these results are doubtful; see the notes after them.", "structure": {"cell": {"a": 10.096, "c": 11.913}, "sites": [["Na", "6a", 0, 0, 0.25], ["Ba", "18e", 0.3592, 0, 0.25], ["Pd", "6b", 0, 0, 0], ["O", "36f", 0.018, 0.1695, 0.4001]], "relaxed_in": "r²SCAN", "starting_structure": "a calculated one from the Open Quantum Materials Database"}, "values": {"band_gap_eV": 0.58, "gap_type": null, "least_direct_gap_eV": null, "sizes_of_the_largest_moments_within_atomic_spheres_μB": {"Pd": 0.37, "O": 0.13}}, "ground_state": {"method": "r²SCAN", "program": "dft", "energy_above_hull_meV_per_atom": 0, "band_gap_eV": 0.0, "magnetic_order": "ferromagnetic"}, "notes_on_the_results": {"notes": ["By itself the majority spin has a gap of 3.58 eV, and the minority spin one of 0.58.", "The band edges were sought over the whole zone, but the least direct gap wasn't.", "HSE06's state is the lowest that the DFT code found in a search among other orbitals, spin states and valences, in the ground state's cell and magnetic order.", "It lies 11 meV per atom below the state that HSE06 reaches without a search, which has no gap.", "Its electrons have less symmetry than the structure, which wasn't relaxed in that state.", "A distortion would probably widen the gap.", "The search can miss a lower state, and doesn't try orders of the charges or orbitals that need a larger cell.", "The gap is from a k-mesh of 54 points, and changes by under 1% on one of 128.", "HSE06 can hold up moments and open a false gap in a compound of a 4d or 5d metal that is really a metal, as many ruthenates and molybdates are.", "The structure was relaxed as a metal's, since r²SCAN leaves it no gap.", "The remaining notes are on the crystal's structure and ground state.", "The Pd ions lie on a symmetry axis and, by a rough count from the net moment, may have their d level partly filled. Uniform strains that split it led to no clearly lower state, but no run started from a Jahn–Teller distortion that alternates from ion to ion. So r²SCAN could have missed a gap that needs such a distortion, or an order of the orbitals or charges.", "The ground state's Fermi level lies about 0.2 eV below a gap of about 2.1 eV, with 2 holes between them for every 22 atoms."]}, "run_times": {"this_property": ["HSE06 single point (22 atoms, 54 k-points, spin-polarised): 74 s on 16 vCPUs (Intel Xeon).", "HSE06 search for a lower state of the electrons (22 atoms, 54 k-points, spin-polarised): 57 min on 16 vCPUs (Intel Xeon).", "HSE06 single point with a search for the band edges (22 atoms, 54 k-points, spin-polarised): 61 s on 16 vCPUs (Intel Xeon).", "HSE06 single point with a search for the band edges, on a denser k-mesh (22 atoms, 128 k-points, spin-polarised): 2.6 min on 16 vCPUs (Intel Xeon).", "Together these used 16 vCPU-hours."]}}